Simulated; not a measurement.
{"formula": "NiCu3", "space_group": "I4/mmm", "property": "Bader charges", "method": {"name": "r²SCAN, with Bader's analysis of the density", "program": "our DFT code", "known_error": "In our tests on over 100 crystals, our DFT code's and VASP's mean charges of an element differed by 0.01 e in the median, and by about 0.3 e at most, in perchlorates, where our DFT code's match a calculation with all the electrons."}, "notes": ["A Bader charge is not an oxidation state: in a salt it's usually smaller, and in an alloy it also counts how the atoms share the space.", "Our own script averages the atoms' charges, and gives any maximum of the density on a bond between two like atoms of a non-metal or metalloid to those atoms.", "Electrons between the atoms, as in an electride, count as an atom's unless the density has a maximum there."], "structure": {"cell": {"a": 3.573, "c": 6.974}, "sites": [["Ni", "2a", 0, 0, 0], ["Cu", "2b", 0, 0, 0.5], ["Cu", "4d", 0, 0.5, 0.25]], "relaxed_in": "r²SCAN", "starting_structure": "a calculated one from the Alexandria database"}, "values": {"mean_charges_e": {"Ni": -0.06, "Cu": 0.02}, "mean_basin_volumes_Å3": {"Ni": 11.3, "Cu": 11.1}}, "ground_state": {"method": "r²SCAN", "program": "our DFT code", "energy_above_hull_meV_per_atom": 30, "magnetic_order": "none"}, "run_times": {"this_property": ["Our DFT code, r²SCAN single point with Bader charges (4 atoms, 4,800 k-points): 25 s on 4 vCPUs (AMD EPYC)."]}}